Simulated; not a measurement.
{"formula": "Pd8Sn2P", "space_group": "C2/m", "property": "Mössbauer parameters", "of": {"nucleus": "119Sn"}, "method": {"name": "r²SCAN", "program": "dft", "known_error": "In our tests its isomer shifts missed 27 measured ones by 0.12 mm/s on average, and its splittings were typically a quarter off, and too large for tin(II)."}, "notes": ["The parameters are for atoms at rest. Velocities are for the γ ray of 23.87 keV. The splitting has the sign of eQVzz, for the excited level's tabulated quadrupole moment Q of −132 mb (Stone, IAEA, INDC(NDS)-0833, 2021).", "The isomer shift is against CaSnO₃ or SnO₂, from the density at the nucleus by a straight line that is fitted to the measured shifts of 27 sites. How well it ranks similar crystals hasn't been tested.", "Spin–orbit coupling is left out, which can move the gradients at and beside Sn. In our tests it moved some heavy elements' by next to nothing, and Bi's in Bi₂Se₃ by over half."], "caution": "The crystal's structure or ground state is in some doubt; see the notes after the results.", "values": {"sites": {"Sn": {"isomer_shift_mm_per_s": 1.48, "quadrupole_splitting_mm_per_s": 0.72, "Vzz_1e21_V_per_m2": -8.59, "asymmetry": 0.27, "Vzz_axis": "along b"}}}, "structure": {"cell": {"a": 14.884, "b": 4.461, "c": 5.678, "beta": 111.46}, "sites": [["Pd", "4i", 0.1179, 0, 0.3924], ["Pd", "4i", 0.1366, 0, 0.9032], ["Pd", "4i", 0.3027, 0, 0.7757], ["Pd", "4i", 0.4941, 0, 0.2345], ["Sn", "4i", 0.3207, 0, 0.3135], ["P", "2a", 0, 0, 0]], "relaxed_in": "r²SCAN", "starting_structure": "a guess, made by putting other elements into a known structure and scaling its cell"}, "ground_state": {"method": "r²SCAN", "program": "dft", "energy_above_hull_meV_per_atom": 39, "magnetic_order": "none"}, "notes_on_the_results": {"notes": ["By Löwdin's projections, Sn's valence shell holds 1.36 s and 2.70 p electrons, of which the p orbital along the axis of Vzz holds 0.95 electrons, and the two across it 0.87 each on average. These counts move charge from anions to cations, so they compare only between sites with like neighbours, and to about 0.03 electron. In our tests an imbalance of under 0.2 electron followed the gradient poorly. In a few test crystals an s electron was worth about +3.6 mm/s of shift, and a p electron −0.4.", "The remaining notes are on the crystal's structure and ground state.", "The crystal's relaxation moved far from the starting structure."]}, "run_times": {"this_property": ["r²SCAN single point with electric field gradients, 2 runs (11 atoms): 10 s (540 k-points) and 26 s (1,125 k-points) on 16 vCPUs (AMD EPYC).", "r²SCAN single point (11 atoms, 540 k-points): 34 s on 16 vCPUs (Intel Xeon).", "Together these used 19 vCPU-minutes."]}}